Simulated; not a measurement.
{"material": "Al₃Sc(111) on Sc-ended ScB₂(11−21) (aluminium diboride structure)", "family": "metal films on borides", "design": {"metal": "Al3Sc(111)", "substrate": "ScB2(11-21):Sc"}, "interface": "Al₃Sc(111) on Sc-ended ScB₂(11−21) (aluminium diboride structure)", "metal_structure": "L1₂", "model": "A clean film on a clean face, at 0 K. It is strained to a common cell with at least six of its atoms to a layer, and never to a smaller one or a multiple of that, even where the two lattices match, so it usually meets the face at many different sites. The work of adhesion is the work to part them, or twice the metal's surface energy if that is less. The contact angle follows from it by the Young–Dupré equation.", "method": "r²SCAN+rVV10 with PAW at 450 eV, in the DFT code. The learned potential PET-MAD searched for the face's reconstruction and the film's placing, and DFT relaxed the lowest that it found, with the ceramic's lower half held and the film's outer layers rigid. There is no dipole correction. Each material's crystal and surface energy, and an insulator's band edges, were calculated once beforehand, and aren't among this design's timed runs.", "check_against_measurements": {"summary": "The work of adhesion was compared with published wetting, mostly read at second hand (Samsonov 1973, Passerone 2006 and 2007, and others). Nearly all is of liquid drops, whose works were divided by 0.78, the median ratio of the liquids' measured tensions to the calculated surface energies. On 18 pairs, changes were 1.21 J/m² off, against 1.36 for predicting none. All 18 were calculated to wet fully, though 13 were measured at over 90°, perhaps on oxidised faces. Each value is then twice the metal's surface energy, whatever the substrate. With one disputed pair, Cu on TiB₂, the method is no better than predicting no change. The height is unchecked. Those pairs are all on TiB₂, ZrB₂ and HfB₂, so the other borides are unchecked, as are films of Sb, Bi and compounds.", "properties": {"work of adhesion": {"bar": "missed, with an error in a change of 1.21 J/m² where at most 0.45 was allowed, and 55% of signs right where 80% were needed", "least_change_taken_as_resolved": "1.3 J/m²"}}}, "warnings": ["This face's ending names its highest atoms, or an ionic crystal's highest cation, which needn't make up its whole outer plane.", "To fit the cell, the film is strained by over 7% in one direction, far more than a thick film would hold. The work to part is that strained film's, while the metal's surface energy, which sets the contact angle and caps the work of adhesion, is the unstrained one.", "The film is perfectly ordered, and none of its elements is let gather at a face. Its contact angle is only formal."], "caution": "Some of these results are doubtful; see the notes after them.", "work_of_adhesion_J_per_m2": 2.02, "work_to_part_J_per_m2": 2.02, "work_to_part_before_sides_relax_J_per_m2": 2.72, "work_to_part_by_PET_MAD_J_per_m2": 1.71, "given_back_as_sides_relax_J_per_m2": {"film": 0.63, "ceramic": 0.07}, "contact_angle_degrees": 70, "metal_surface_energy_J_per_m2": 1.5, "ceramic_surface_energy_mean_of_both_faces_J_per_m2": 3.21, "first_layer_above_highest_ceramic_atom_angstrom": 1.87, "first_layer_to_nearest_ceramic_atom": {"Al–B": {"least_angstrom": 2.2, "mean_angstrom": 3.03, "film_atoms": 15, "film_atoms_near_the_least": 7, "near_means_within_angstrom": 0.35}, "Al–Sc": {"least_angstrom": 2.64, "mean_angstrom": 2.86, "film_atoms": 15, "film_atoms_near_the_least": 13, "near_means_within_angstrom": 0.35}, "Sc–B": {"least_angstrom": 2.73, "mean_angstrom": 3.36, "film_atoms": 5, "film_atoms_near_the_least": 2, "near_means_within_angstrom": 0.35}, "Sc–Sc": {"least_angstrom": 2.66, "mean_angstrom": 3.08, "film_atoms": 5, "film_atoms_near_the_least": 2, "near_means_within_angstrom": 0.35}}, "in_the_top_angstrom_of_a_cell_of_the_bare_face": "1 Sc and 2 B", "area_angstrom2": 146.6, "film_principal_strains": [0.0794, -0.0575], "angle_as_laid_between_film_shortest_in_plane_bond_and_face_shortest_repeat_degrees": 8.5, "k_mesh": [5, 1, 1], "crystals": ["ScB₂ is indexed in P6/mmm, with a = 3.139 Å, c = 3.518 Å, as DFT relaxed it. It started from the Crystallography Open Database's entry 1510831, which PET-MAD relaxed first.", "Al₃Sc is indexed in Pm-3m, with a = 4.079 Å, as DFT relaxed it. It started from the Materials Project's entry mp-2121, which PET-MAD relaxed first."], "structure_relaxed_by_PET_MAD": {"cell_angstrom": [[-3.136, 4.443, 0.0], [-23.598, -13.328, 0.0], [0.0, 0.0, 27.886]], "elements": ["B", "B", "B", "B", "B", "B", "B", "B", "B", "B", "B", "B", "B", "B", "Sc", "Sc", "Sc", "Sc", "Sc", "Sc", "Sc", "B", "B", "B", "B", "B", "B", "B", "B", "B", "B", "B", "B", "B", "B", "Sc", "Sc", "Sc", "Sc", "Sc", "Sc", "Sc", "B", "B", "B", "B", "B", "B", "B", "B", "B", "B", "B", "B", "B", "B", "Sc", "Sc", "Sc", "Sc", "Sc", "Sc", "Sc", "B", "B", "B", "B", "B", "B", "B", "B", "B", "B", "B", "B", "B", "B", "Sc", "Sc", "Sc", "Sc", "Sc", "Sc", "Sc", "B", "B", "B", "B", "B", "B", "B", "B", "B", "B", "B", "B", "B", "B", "Sc", "Sc", "Sc", "Sc", "Sc", "Sc", "Sc", "B", "B", "B", "B", "B", "B", "B", "B", "B", "B", "B", "B", "B", "B", "Sc", "Sc", "Sc", "Sc", "Sc", "Sc", "Sc", "Al", "Al", "Al", "Al", "Al", "Al", "Al", "Al", "Al", "Al", "Al", "Al", "Al", "Al", "Al", "Sc", "Sc", "Sc", "Sc", "Sc", "Al", "Al", "Al", "Al", "Al", "Al", "Al", "Al", "Al", "Al", "Al", "Al", "Al", "Al", "Al", "Sc", "Sc", "Sc", "Sc", "Sc", "Al", "Al", "Al", "Al", "Al", "Al", "Al", "Al", "Al", "Al", "Al", "Al", "Al", "Al", "Al", "Sc", "Sc", "Sc", "Sc", "Sc", "Al", "Al", "Al", "Al", "Al", "Al", "Al", "Al", "Al", "Al", "Al", "Al", "Al", "Al", "Al", "Sc", "Sc", "Sc", "Sc", "Sc"], "positions_angstrom": [[-18.418, -8.731, 5.5], [-16.839, -4.288, 5.5], [-12.124, -4.288, 5.5], [-10.544, 0.154, 5.5], [-5.83, 0.154, 5.5], [-1.115, 0.154, 5.5], [-23.133, -8.731, 5.5], [-20.668, -5.542, 5.5], [-15.953, -5.542, 5.5], [-11.238, -5.542, 5.5], [-9.659, -1.1, 5.5], [-4.944, -1.1, 5.5], [-3.365, 3.343, 5.5], [-22.248, -9.985, 5.5], [-20.885, -8.084, 5.827], [-16.17, -8.084, 5.827], [-14.59, -3.641, 5.827], [-9.875, -3.641, 5.827], [-8.296, 0.801, 5.827], [-3.581, 0.801, 5.827], [-22.464, -12.526, 5.827], [-19.664, -6.129, 6.68], [-14.949, -6.129, 6.68], [-13.37, -1.686, 6.68], [-8.655, -1.686, 6.68], [-3.94, -1.686, 6.68], [-2.361, 2.756, 6.68], [-21.244, -10.571, 6.68], [-18.634, -7.588, 6.68], [-13.919, -7.588, 6.68], [-12.339, -3.146, 6.68], [-7.624, -3.146, 6.68], [-6.045, 1.297, 6.68], [-1.33, 1.297, 6.68], [-23.349, -7.588, 6.68], [-17.341, -5.583, 7.423], [-12.626, -5.583, 7.423], [-11.047, -1.14, 7.423], [-6.332, -1.14, 7.423], [-4.752, 3.302, 7.423], [-23.635, -10.025, 7.423], [-18.92, -10.025, 7.423], [-17.556, -7.968, 8.109], [-15.977, -3.525, 8.109], [-11.262, -3.525, 8.109], [-6.547, -3.525, 8.109], [-4.968, 0.918, 8.109], [-23.851, -12.41, 8.109], [-22.272, -7.968, 8.109], [-19.66, -4.987, 8.108], [-14.945, -4.987, 8.108], [-10.23, -4.987, 8.108], [-8.65, -0.544, 8.108], [-3.935, -0.544, 8.108], [-25.954, -9.43, 8.108], [-21.239, -9.43, 8.108], [-19.928, -7.41, 8.812], [-15.213, -7.41, 8.812], [-13.634, -2.967, 8.812], [-8.919, -2.967, 8.812], [-7.34, 1.475, 8.812], [-2.625, 1.475, 8.812], [-21.508, -11.852, 8.812], [-18.613, -5.382, 9.568], [-13.906, -5.389, 9.574], [-12.327, -0.945, 9.549], [-7.618, -0.947, 9.526], [-2.894, -0.942, 9.538], [-24.918, -9.826, 9.543], [-20.194, -9.819, 9.544], [-17.576, -6.85, 9.569], [-12.87, -6.856, 9.574], [-11.29, -2.414, 9.55], [-6.579, -2.419, 9.527], [-4.992, 2.031, 9.539], [-23.879, -11.298, 9.544], [-22.287, -6.852, 9.545], [-16.253, -4.817, 10.286], [-11.539, -4.817, 10.232], [-9.975, -0.384, 10.246], [-5.252, -0.378, 10.203], [-3.672, 4.067, 10.235], [-22.558, -9.262, 10.229], [-17.832, -9.257, 10.264], [-21.254, -7.232, 10.991], [-16.529, -7.225, 11.02], [-14.966, -2.785, 11.02], [-10.258, -2.794, 10.995], [-5.548, -2.797, 10.938], [-3.965, 1.646, 10.97], [-22.855, -11.682, 10.977], [-20.207, -8.717, 10.991], [-15.48, -8.713, 11.021], [-13.908, -4.285, 11.02], [-9.202, -4.29, 10.995], [-7.629, 0.152, 10.938], [-2.915, 0.155, 10.972], [-24.94, -8.728, 10.977], [-18.923, -6.7, 11.808], [-14.187, -6.687, 11.873], [-12.599, -2.237, 11.762], [-7.922, -2.264, 11.715], [-6.325, 2.193, 11.707], [-1.598, 2.206, 11.732], [-20.487, -11.126, 11.659], [-17.566, -4.73, 12.389], [-12.804, -4.686, 12.352], [-11.264, -0.244, 12.35], [-6.547, -0.269, 12.245], [-1.84, -0.23, 12.321], [-23.86, -9.093, 12.319], [-19.169, -9.162, 12.377], [-16.608, -6.082, 12.39], [-11.836, -6.053, 12.351], [-10.272, -1.648, 12.35], [-5.579, -1.635, 12.244], [-3.969, 2.787, 12.315], [-22.839, -10.538, 12.32], [-21.324, -6.106, 12.379], [-21.539, -8.544, 13.013], [-16.786, -8.519, 13.076], [-15.067, -3.98, 13.171], [-10.482, -4.07, 13.061], [-8.857, 0.405, 13.0], [-4.232, 0.34, 13.019], [-23.083, -12.942, 13.093], [-12.733, -2.348, 14.956], [-6.702, -1.417, 14.28], [-25.289, -14.559, 14.306], [-21.857, -8.782, 15.626], [-16.082, -8.042, 15.645], [-8.143, -4.09, 14.679], [-5.737, 0.891, 15.41], [-23.82, -10.127, 14.305], [-20.769, -6.354, 14.816], [-14.96, -5.647, 15.405], [-9.719, -1.871, 14.677], [-4.186, -1.304, 15.391], [-26.327, -8.706, 15.853], [-19.213, -8.569, 14.816], [-13.446, -7.784, 15.422], [-12.232, -5.324, 14.917], [-8.63, 0.545, 15.681], [-26.166, -11.872, 15.291], [-20.748, -11.325, 15.127], [-17.761, -5.894, 14.916], [-13.149, -5.978, 17.616], [-10.34, -0.667, 17.519], [-4.189, 0.336, 17.656], [-21.758, -12.056, 17.807], [-19.154, -6.885, 17.462], [-11.63, -3.269, 17.438], [-5.654, -2.31, 17.791], [-26.54, -10.489, 17.794], [-20.559, -9.572, 17.709], [-14.594, -8.686, 17.697], [-10.093, -5.455, 17.446], [-7.178, -0.15, 17.788], [-24.99, -12.67, 17.786], [-22.156, -7.308, 17.713], [-16.184, -6.426, 17.697], [-14.596, -3.671, 17.563], [-8.594, -2.76, 17.528], [-2.736, -1.962, 17.738], [-23.654, -10.066, 17.481], [-17.664, -9.16, 17.632], [-10.122, -3.846, 20.03], [-7.283, 1.485, 20.03], [-24.908, -10.954, 20.03], [-18.934, -10.065, 20.03], [-16.096, -4.734, 20.03], [-11.541, -6.511, 20.03], [-8.702, -1.18, 20.03], [-26.327, -13.619, 20.03], [-23.488, -8.288, 20.03], [-17.515, -7.4, 20.03], [-13.109, -4.29, 20.03], [-7.135, -3.401, 20.03], [-27.894, -11.398, 20.03], [-21.921, -10.51, 20.03], [-19.082, -5.178, 20.03], [-11.689, -1.624, 20.03], [-5.716, -0.736, 20.03], [-23.34, -13.175, 20.03], [-20.502, -7.844, 20.03], [-14.528, -6.956, 20.03], [-13.158, -2.661, 22.386], [-7.184, -1.772, 22.386], [-24.808, -14.212, 22.386], [-21.97, -8.881, 22.386], [-15.996, -7.992, 22.386], [-8.603, -4.438, 22.386], [-5.765, 0.893, 22.386], [-23.389, -11.546, 22.386], [-20.551, -6.215, 22.386], [-14.577, -5.326, 22.386], [-10.171, -2.217, 22.386], [-4.197, -1.328, 22.386], [-24.957, -9.325, 22.386], [-18.983, -8.436, 22.386], [-13.01, -7.548, 22.386], [-11.59, -4.882, 22.386], [-8.752, 0.449, 22.386], [-26.376, -11.99, 22.386], [-20.402, -11.102, 22.386], [-17.564, -5.771, 22.386]]}, "structure_relaxed_by_DFT": {"cell_angstrom": [[-3.136, 4.443, 0.0], [-23.598, -13.328, 0.0], [0.0, 0.0, 27.886]], "elements": ["B", "B", "B", "B", "B", "B", "B", "B", "B", "B", "B", "B", "B", "B", "Sc", "Sc", "Sc", "Sc", "Sc", "Sc", "Sc", "B", "B", "B", "B", "B", "B", "B", "B", "B", "B", "B", "B", "B", "B", "Sc", "Sc", "Sc", "Sc", "Sc", "Sc", "Sc", "B", "B", "B", "B", "B", "B", "B", "B", "B", "B", "B", "B", "B", "B", "Sc", "Sc", "Sc", "Sc", "Sc", "Sc", "Sc", "B", "B", "B", "B", "B", "B", "B", "B", "B", "B", "B", "B", "B", "B", "Sc", "Sc", "Sc", "Sc", "Sc", "Sc", "Sc", "B", "B", "B", "B", "B", "B", "B", "B", "B", "B", "B", "B", "B", "B", "Sc", "Sc", "Sc", "Sc", "Sc", "Sc", "Sc", "B", "B", "B", "B", "B", "B", "B", "B", "B", "B", "B", "B", "B", "B", "Sc", "Sc", "Sc", "Sc", "Sc", "Sc", "Sc", "Al", "Al", "Al", "Al", "Al", "Al", "Al", "Al", "Al", "Al", "Al", "Al", "Al", "Al", "Al", "Sc", "Sc", "Sc", "Sc", "Sc", "Al", "Al", "Al", "Al", "Al", "Al", "Al", "Al", "Al", "Al", "Al", "Al", "Al", "Al", "Al", "Sc", "Sc", "Sc", "Sc", "Sc", "Al", "Al", "Al", "Al", "Al", "Al", "Al", "Al", "Al", "Al", "Al", "Al", "Al", "Al", "Al", "Sc", "Sc", "Sc", "Sc", "Sc", "Al", "Al", "Al", "Al", "Al", "Al", "Al", "Al", "Al", "Al", "Al", "Al", "Al", "Al", "Al", "Sc", "Sc", "Sc", "Sc", "Sc"], "positions_angstrom": [[-18.418, -8.731, 5.5], [-16.839, -4.288, 5.5], [-12.124, -4.288, 5.5], [-10.544, 0.154, 5.5], [-5.83, 0.154, 5.5], [-1.115, 0.154, 5.5], [-23.133, -8.731, 5.5], [-20.668, -5.542, 5.5], [-15.953, -5.542, 5.5], [-11.238, -5.542, 5.5], [-9.659, -1.1, 5.5], [-4.944, -1.1, 5.5], [-3.365, 3.343, 5.5], [-22.248, -9.985, 5.5], [-20.885, -8.084, 5.827], [-16.17, -8.084, 5.827], [-14.59, -3.641, 5.827], [-9.875, -3.641, 5.827], [-8.296, 0.801, 5.827], [-3.581, 0.801, 5.827], [-22.464, -12.526, 5.827], [-19.664, -6.129, 6.68], [-14.949, -6.129, 6.68], [-13.37, -1.686, 6.68], [-8.655, -1.686, 6.68], [-3.94, -1.686, 6.68], [-2.361, 2.756, 6.68], [-21.244, -10.571, 6.68], [-18.634, -7.588, 6.68], [-13.919, -7.588, 6.68], [-12.339, -3.146, 6.68], [-7.624, -3.146, 6.68], [-6.045, 1.297, 6.68], [-1.33, 1.297, 6.68], [-23.349, -7.588, 6.68], [-17.341, -5.583, 7.423], [-12.626, -5.583, 7.423], [-11.047, -1.14, 7.423], [-6.332, -1.14, 7.423], [-4.752, 3.302, 7.423], [-23.635, -10.025, 7.423], [-18.92, -10.025, 7.423], [-17.556, -7.968, 8.109], [-15.977, -3.525, 8.109], [-11.262, -3.525, 8.109], [-6.547, -3.525, 8.109], [-4.968, 0.918, 8.109], [-23.851, -12.41, 8.109], [-22.272, -7.968, 8.109], [-19.66, -4.987, 8.108], [-14.945, -4.987, 8.108], [-10.23, -4.987, 8.108], [-8.65, -0.544, 8.108], [-3.935, -0.544, 8.108], [-25.954, -9.43, 8.108], [-21.239, -9.43, 8.108], [-19.928, -7.41, 8.812], [-15.213, -7.41, 8.812], [-13.634, -2.967, 8.812], [-8.919, -2.967, 8.812], [-7.34, 1.475, 8.812], [-2.625, 1.475, 8.812], [-21.508, -11.852, 8.812], [-18.617, -5.379, 9.545], [-13.91, -5.381, 9.557], [-12.33, -0.941, 9.535], [-7.619, -0.945, 9.521], [-2.899, -0.94, 9.523], [-24.922, -9.825, 9.531], [-20.2, -9.822, 9.532], [-17.576, -6.853, 9.546], [-12.866, -6.86, 9.558], [-11.289, -2.417, 9.536], [-6.578, -2.42, 9.521], [-4.993, 2.027, 9.523], [-23.879, -11.302, 9.532], [-22.293, -6.855, 9.532], [-16.254, -4.816, 10.295], [-11.54, -4.817, 10.237], [-9.972, -0.382, 10.251], [-5.244, -0.373, 10.212], [-3.67, 4.068, 10.227], [-22.557, -9.261, 10.233], [-17.836, -9.259, 10.27], [-21.245, -7.234, 10.972], [-16.53, -7.231, 11.002], [-14.951, -2.782, 11.006], [-10.243, -2.79, 10.978], [-5.524, -2.799, 10.944], [-3.941, 1.656, 10.951], [-22.839, -11.683, 10.966], [-20.205, -8.706, 10.971], [-15.486, -8.71, 11.002], [-13.902, -4.269, 11.006], [-9.195, -4.273, 10.978], [-7.623, 0.174, 10.944], [-2.896, 0.175, 10.953], [-24.935, -8.714, 10.967], [-18.918, -6.696, 11.798], [-14.172, -6.674, 11.866], [-12.579, -2.222, 11.774], [-7.895, -2.245, 11.715], [-6.299, 2.209, 11.717], [-1.58, 2.217, 11.732], [-20.473, -11.117, 11.677], [-17.578, -4.736, 12.359], [-12.8, -4.682, 12.318], [-11.249, -0.216, 12.323], [-6.53, -0.259, 12.235], [-1.817, -0.214, 12.273], [-23.853, -9.094, 12.284], [-19.166, -9.147, 12.348], [-16.623, -6.091, 12.36], [-11.835, -6.049, 12.317], [-10.244, -1.643, 12.323], [-5.567, -1.626, 12.234], [-3.947, 2.804, 12.266], [-22.839, -10.533, 12.284], [-21.314, -6.105, 12.349], [-21.531, -8.536, 12.99], [-16.757, -8.5, 13.055], [-15.006, -3.937, 13.165], [-10.473, -4.065, 13.038], [-8.84, 0.413, 13.007], [-4.189, 0.37, 12.99], [-23.066, -12.936, 13.087], [-12.784, -2.376, 14.954], [-6.727, -1.431, 14.282], [-25.279, -14.546, 14.248], [-21.813, -8.748, 15.611], [-16.067, -8.024, 15.611], [-8.133, -4.077, 14.599], [-5.759, 0.899, 15.289], [-23.777, -10.103, 14.268], [-20.778, -6.338, 14.753], [-14.959, -5.646, 15.337], [-9.703, -1.863, 14.604], [-4.195, -1.314, 15.274], [-26.372, -8.713, 15.859], [-19.202, -8.577, 14.743], [-13.455, -7.776, 15.345], [-12.214, -5.304, 14.921], [-8.649, 0.537, 15.662], [-26.135, -11.836, 15.254], [-20.722, -11.307, 15.162], [-17.747, -5.88, 14.911], [-13.198, -6.001, 17.584], [-10.344, -0.656, 17.53], [-4.234, 0.319, 17.616], [-21.8, -12.072, 17.792], [-19.168, -6.881, 17.472], [-11.664, -3.289, 17.417], [-5.68, -2.325, 17.778], [-26.569, -10.509, 17.774], [-20.592, -9.595, 17.712], [-14.619, -8.695, 17.669], [-10.129, -5.461, 17.419], [-7.213, -0.151, 17.779], [-25.032, -12.669, 17.768], [-22.195, -7.317, 17.713], [-16.212, -6.435, 17.669], [-14.621, -3.677, 17.486], [-8.613, -2.762, 17.429], [-2.768, -1.973, 17.64], [-23.684, -10.073, 17.388], [-17.699, -9.173, 17.532], [-10.167, -3.865, 19.989], [-7.329, 1.466, 19.989], [-24.953, -10.973, 19.989], [-18.979, -10.084, 19.989], [-16.141, -4.753, 19.989], [-11.586, -6.53, 19.989], [-8.748, -1.199, 19.989], [-26.372, -13.638, 19.989], [-23.534, -8.307, 19.989], [-17.56, -7.419, 19.989], [-13.154, -4.309, 19.989], [-7.18, -3.421, 19.989], [-27.94, -11.417, 19.989], [-21.966, -10.529, 19.989], [-19.128, -5.198, 19.989], [-11.735, -1.644, 19.989], [-5.761, -0.755, 19.989], [-23.385, -13.194, 19.989], [-20.547, -7.863, 19.989], [-14.573, -6.975, 19.989], [-13.204, -2.68, 22.344], [-7.23, -1.792, 22.344], [-24.854, -14.231, 22.344], [-22.016, -8.9, 22.344], [-16.042, -8.011, 22.344], [-8.649, -4.457, 22.344], [-5.811, 0.874, 22.344], [-23.435, -11.565, 22.344], [-20.596, -6.234, 22.344], [-14.623, -5.346, 22.344], [-10.217, -2.236, 22.344], [-4.243, -1.348, 22.344], [-25.002, -9.344, 22.344], [-19.029, -8.456, 22.344], [-13.055, -7.567, 22.344], [-11.636, -4.902, 22.344], [-8.798, 0.43, 22.344], [-26.422, -12.01, 22.344], [-20.448, -11.121, 22.344], [-17.61, -5.79, 22.344]]}, "notes_on_the_results": {"warnings": ["The first layer's atoms have moved sideways against one another by 0.6 Å in rms, so that layer has turned or rearranged under the rest of the film, and the results are for that structure. In PET-MAD this placing takes 1.71 J/m² to part, against a median of 1.67 for all 16.", "The first layer has been pulled out of shape. For 1 of its 15 Al, the nearest atom of the film's other layers is 3.76 Å away, against 2.86 Å as it was laid. Parting the film just behind that layer wasn't calculated."]}, "run_times": ["search of a film's placings with PET-MAD (206 atoms): 259 s on 16 vCPUs (AMD EPYC).", "r²SCAN+rVV10 relaxation of a slab, 5 runs (80 to 206 atoms): 88 to 919 s each on 16 vCPUs (AMD EPYC, Intel Xeon)."]}